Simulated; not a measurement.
{"formula": "K2Pb(SO4)2", "space_group": "R-3m", "property": "dielectric response", "method": {"name": "r²SCAN perturbation theory, at 0 K", "program": "dft", "known_error": "In our tests of r²SCAN on salts of Pb or Bi, without spin–orbit coupling, no electronic permittivity under 10 was compared with a measurement."}, "notes": ["The indices and the reflectance, at normal incidence, hold well below the gap and above the vibrations, and the polarisability is by Clausius and Mossotti's relation. A single permittivity is a mean over directions, and the single index and the reflectance follow from the mean electronic permittivity. The principal indices are listed lowest first, and the birefringence is their spread.", "Tensors have x along a and y in the plane of a and b, and a Born tensor is that of the atom at its site's listed position, with a row for each direction of the field. An element's sites are numbered in the structure's order.", "The listed frequencies are harmonic, at Γ and transverse, with each degenerate set given once. Stability away from Γ wasn't calculated.", "The remaining notes are on the crystal's structure and ground state.", "The gap in r²SCAN is typically 20 to 30% too narrow, by our tests.", "With spin–orbit coupling a gap in r²SCAN is usually too narrow, so it needn't be nearer the real one than the gap without."], "caution": "Some of these results are doubtful; see the notes after them.", "values": {"static_permittivity": null, "electronic_permittivity": 2.84, "ionic_permittivity": null, "refractive_index": 1.69, "principal_refractive_indices": [1.63, 1.714, 1.714], "birefringence": 0.084, "reflectance_below_the_gap": 0.065, "electronic_polarisability_Å3_per_formula_unit": 16.5, "static_permittivity_tensor": null, "electronic_permittivity_tensor": [[2.94, 0, 0], [0, 2.94, 0], [0, 0, 2.66]], "born_charges_e": [{"site": "K", "mean": 1.29, "tensor": [[1.21, 0, 0], [0, 1.21, 0], [0, 0, 1.45]]}, {"site": "Pb", "mean": 3.18, "tensor": [[3.34, 0, 0], [0, 3.34, 0], [0, 0, 2.87]]}, {"site": "S", "mean": 3.56, "tensor": [[4.06, 0, 0], [0, 4.06, 0], [0, 0, 2.58]]}, {"site": "O1", "mean": -1.44, "tensor": [[-1.27, 0, 0], [0, -1.27, 0], [0, 0, -1.78]]}, {"site": "O2", "mean": -1.67, "tensor": [[-2.31, 0.73, 0.05], [0.73, -1.47, -0.03], [0.06, -0.03, -1.23]]}], "infrared_active_frequencies_cm-1": [26, 109, 121, 151, 158, 438, 596, 605, 970, 1063, 1124], "permittivity_that_each_adds": null, "other_optical_frequencies_cm-1": [120, 135, 142, 147, 147, 172, 172, 443, 601, 635, 975, 1068, 1142], "highest_polar_longitudinal_frequency_cm-1": 1169}, "measured": ["Measured: refractive index 1.712 (palmierite, at 589 nm)."], "structure": {"cell": {"a": 5.495, "c": 20.831}, "sites": [["K", "6c", 0, 0, 0.2019], ["Pb", "3a", 0, 0, 0], ["S", "6c", 0, 0, 0.4022], ["O", "6c", 0, 0, 0.3315], ["O", "18h", 0.1471, 0.8529, 0.5734]], "relaxed_in": "r²SCAN", "starting_structure": "a measured one from the Crystallography Open Database"}, "ground_state": {"method": "r²SCAN", "program": "dft", "energy_above_hull_meV_per_atom": 0, "magnetic_order": "none"}, "notes_on_the_results": {"notes": ["The static permittivity is too unsure to count as a result. It rests on a polar vibration so soft, at 26 cm⁻¹, that a small error in the forces would change it by more than a fifth. As calculated, the static permittivity would be 45.1 in the plane of a and b and 7.96 along c, with a mean of 32.7. The polar vibrations' mean frequency, weighted by what each adds and taken over inverse squares, is only roughly 28 cm⁻¹.", "The lowest optical vibration's kinetic energy is 45% Pb and 41% O, and the highest one's 55% O and 45% S.", "The structure's symmetry forbids piezoelectricity.", "The remaining notes are on the crystal's structure and ground state.", "Learned potentials relaxed some other structures of this formula and put them higher, and DFT didn't calculate them, so one may still be lower."]}, "run_times": {"this_property": ["r²SCAN DFPT Γ-point phonons, permittivity and Born charges with their ground state (13 atoms, 108 k-points, further k-points of its own for the field's response): 24 s on 16 vCPUs (AMD EPYC)."]}}